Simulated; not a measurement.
{"formula": "Cs6ZnS4", "space_group": "P6_3mc", "property": "refractive index and optical absorption", "method": {"name": "r²SCAN+rVV10 by independent particles, moved to HSE06's gap, without excitons, local fields, phonons or spin–orbit coupling", "program": "dft", "known_error": "In our tests on 54 crystals with direct gaps over 1.2 eV, it missed the refractive index measured below the gap by 3% on average, while Abbe numbers were about a quarter too high, and absorption near the edge was often only half the measured."}, "notes": ["The onsets share the error of HSE06's gap. In our tests on 150 semiconductors to which it gave 1 to 4 eV, HSE06 missed the measured gap by 0.3 eV on average, and was up to about 1 eV too narrow in ionic ones.", "The remaining notes are on the crystal's structure and ground state.", "The gap in r²SCAN+rVV10 is typically 20 to 30% too narrow, by our tests."], "structure": {"cell": {"a": 10.455, "c": 8.342}, "sites": [["Cs", "6c", 0.1446, 0.8554, 0], ["Cs", "6c", 0.4682, 0.5318, 0.3158], ["Zn", "2b", "1/3", "2/3", 0.708], ["S", "2b", "1/3", "2/3", -0.0015], ["S", "6c", 0.2055, 0.7945, 0.6184]], "relaxed_in": "r²SCAN+rVV10", "starting_structure": "a guess, made by putting other elements into another crystal's structure, and relaxing or resizing it with learned potentials"}, "values": {"refractive_index_at_long_wavelengths": 1.99, "electronic_permittivity": 3.96, "refractive_index_at_589_nm": 2.09, "refractive_index_at_589_nm_by_polarisation": {"across c": 2.09, "along c": 2.1}, "birefringence_at_long_wavelengths": 0.007, "birefringence_at_589_nm": 0.01, "abbe_number": null, "onset_of_direct_absorption_at_1_per_μm_eV": 2.85, "onset_above_band_gap_eV": 0.21, "onset_of_direct_absorption_at_10_per_μm_eV": 3.31, "direct_absorption_at_589_nm_per_μm": 0, "efficiency_of_an_ideal_solar_cell_0.5_μm_thick_by_direct_absorption_percent": 5.9}, "ground_state": {"method": "r²SCAN+rVV10", "program": "dft", "energy_above_hull_meV_per_atom": 3, "magnetic_order": "none"}, "notes_on_the_results": {"notes": ["Every transition is moved up by 0.69 eV, which makes the least direct gap 2.64 eV, as in HSE06. That is also its band gap.", "The transition across r²SCAN+rVV10's least direct gap, at Γ, is forbidden or nearly so: its Kane energy 2|p|²/m is under 0.01 eV. The first transition at that point whose mean Kane energy is 1 eV or more lies 0.20 eV higher.", "The polarisations' onsets lie close together: their spread, from where one reaches 1 per μm to where all do, is 0.07 eV.", "Up to 10 eV, the mean ε₂, smoothed by 0.1 eV, has a peak of 4.6 at 6.1 eV.", "The mean index rises by 0.1002 from 656 to 486 nm, for an Abbe number of 10.9, which doesn't count, since the crystal absorbs at or near those wavelengths.", "Sunlight (AM1.5G) offers 4.6 mA/cm² above the band gap of 2.64 eV, of which a film 500 nm thick on a mirror, with no reflection at its front, absorbs 2.7. With only the radiative loss of a perfect absorber with that gap, a film's efficiency would be 5.9%."]}, "run_times": {"this_property": ["HSE06 single point with band energies (22 atoms, 3×3×3 k-mesh, bands at 4 k-points): 72 s on 32 vCPUs (Intel Xeon).", "r²SCAN+rVV10 single point with independent-particle optics (22 atoms, 36 k-points, 224 bands, k·p interpolation between the k-points): 3.7 min on 4 vCPUs (Intel Xeon).", "r²SCAN+rVV10 single point with independent-particle optics (22 atoms, 36 k-points, 1 k-point for the optics, 45 empty bands): 2.1 min on 4 vCPUs (Intel Xeon).", "Together these used 62 vCPU-minutes."]}}